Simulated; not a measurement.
{"material": "Pt₂Si on Cd₂SeTe(001)", "family": "semiconductors under one contact", "design": {"semiconductor": "Cd2SeTe", "face": "(001)", "contact": "Pt2Si"}, "name": "Pt₂Si on Cd₂SeTe(001)", "semiconductor": "Cd2SeTe", "semiconductor_face": "(001)", "contact": "Pt2Si", "contact_structure": "ThH₂ type", "contact_space_group": "I4/mmm", "spin": "none, so any magnetic order is left out", "terminating_element": null, "segregated_element": null, "method": "Periodic cells of alternating semiconductor and contact, each with two interfaces and its own orientation of the contact, which takes the strain. The learned potential PET-MAD chose each cell's endings and arrangement. Our DFT code then relaxed all but the semiconductor's middle in r²SCAN (PAW, 480 eV). A barrier joins r²SCAN's Fermi level to the bulk's HSE06 band edges through the electrostatic potential in that middle, with spin–orbit coupling in the valence edge. It and the interface energy are means of the cell's two interfaces. The interface energy is against the bulk semiconductor and the strained contact, whose strain energy is the learned potential's, at the chemical potentials given, which are in the middle of any range that is left free, and against the pure element for any added atoms. That with no reservoir has each cell at the potentials that favour it least, of those that the two crystals allow with the difference between the two mixed elements held as given. A relaxation has settled once its forces are under 0.12 eV/Å and the next step promises under 0.03 eV, or once they are under 0.35 eV/Å and two steps have gained under 0.03 eV.", "check_against_measurements": {"summary": "The calculated electron barriers were compared with 84 published values, for cleanly laid metals and a few silicides on 16 semiconductors, and their difference between two semiconductors under one contact was 0.42 eV off (root mean square), or 0.38 eV without two partly finished cases. Diamond, SiC, GaN and ZnO were then set aside, as their barriers had been 0.6 to 1.2 eV off in separate checks of changing the contact, and on the other eleven it was 0.30 eV off, against 0.58 eV for predicting none, with barriers that were 0.16 eV too low on average, and nearly 0.4 eV on ZnS, ZnTe and CdTe. The difference between two contacts on one III–V crystal was worse than predicting none, and so was that between two nitrides or other such compounds on Si or Ge. On Ge, counting a later comparison, six of the seven contacts that were calculated under 0.35 eV measure 0.49 to 0.60. The ordered alloys, InAs, GaSb, AlSb, AlP, BP, BAs, BeTe, CdSe, the polar faces of CdS, compound contacts on any of these but Si and Ge, hole barriers, interface energies and the effect of changing the face are unchecked.", "properties": {"electron barrier": {"bar": "missed, with an error in a change of 0.42 eV, against a bar of 0.40 and 1.50 for predicting no change, once two partly finished cases are counted", "least_change_taken_as_resolved": "0.45 eV"}}, "failed": {"a barrier's change between two contacts on one III–V crystal": "an error in a change of 0.22 eV, against a bar of 0.40 and 0.17 for predicting no change", "a barrier's change between two nitrides or other such compounds on Si or Ge": "an error in a change of 0.36 eV, against a bar of 0.40 and 0.26 for predicting no change"}}, "notes": ["every interface is clean and at 0 K; the search lets the outer 3 to 4 Å of each crystal mix, which for a reactive metal can take up most or all of the contact, as that may be only 11 Å thick", "the search is short and can miss the lowest arrangement, and the barriers have no image lowering or band bending", "the k-mesh is shifted to leave out the zone's centre, so states at a band's very edge aren't sampled; a negative barrier means that the Fermi level lies in the band, and its size is rough", "VASP supplied the band edges' small steps from the k-mesh to the true extrema, and the spin–orbit shift", "the two mixed elements' chemical potentials differ as the energies of formation of CdSe and CdTe do, or as nearly as the contact allows", "Cd₂SeTe is an ordered crystal, which stands for the alloy with equal parts", "a parent compound's calculated gap is 0.2 to 0.4 eV too narrow, so this crystal's is probably narrower than the real alloy's"], "caution": "Some of these results are doubtful; see the notes after them.", "electron_barrier_eV": -0.02, "hole_barrier_eV": 1.12, "hse06_band_gap_eV": 1.1, "interface_energy_J_per_m2": 1.03, "interface_energy_with_no_reservoir_J_per_m2": 1.42, "values_are": "means over the cells", "cells_without_a_result": 0, "barrier_standard_error_eV": 0.1, "barrier_standard_error_is": "from the 0.14 eV by which such a contact's cells usually scatter", "chemical_potentials_against_the_elements_eV": {"Cd": -0.55, "Se": -0.95, "Te": -0.55, "Pt": -0.58, "Si": -1.16}, "cells": [{"contact_face": "(110)", "contact_strains_percent": [2.1, -4.5], "area_angstrom2": 81.0, "formula": "Cd36Pt50Se16Si22Te18", "electron_barrier_eV": -0.04, "hole_barrier_eV": 1.14, "interface_energy_J_per_m2": 1.02, "k_mesh": [4, 4, 1], "largest_force_eV_per_angstrom": 0.049, "relaxation_settled": true, "thickest_mixed_layer_angstrom": 0.0, "contact_atoms": 72, "contact_atoms_over_3.6_angstrom_from_the_semiconductors": 49, "structure_from_the_learned_potential": {"lattice_angstrom": [[9.0, 0.0, 0.0], [0.0, 9.002, 0.0], [-3.657, -1.458, 41.761]], "species": ["Si", "Si", "Si", "Si", "Si", "Pt", "Pt", "Pt", "Pt", "Pt", "Pt", "Pt", "Pt", "Pt", "Pt", "Si", "Si", "Cd", "Cd", "Cd", "Cd", "Te", "Te", "Te", "Te", "Cd", "Cd", "Cd", "Cd", "Se", "Se", "Se", "Se", "Cd", "Cd", "Cd", "Cd", "Te", "Te", "Te", "Te", "Cd", "Cd", "Cd", "Cd", "Se", "Se", "Se", "Se", "Cd", "Cd", "Cd", "Cd", "Te", "Te", "Te", "Te", "Cd", "Cd", "Cd", "Cd", "Se", "Se", "Se", "Se", "Cd", "Cd", "Cd", "Cd", "Te", "Te", "Te", "Te", "Cd", "Cd", "Cd", "Cd", "Cd", "Se", "Se", "Se", "Se", "Cd", "Cd", "Cd", "Te", "Te", "Pt", "Pt", "Pt", "Pt", "Pt", "Pt", "Pt", "Pt", "Pt", "Pt", "Si", "Si", "Si", "Si", "Si", "Pt", "Pt", "Pt", "Pt", "Pt", "Pt", "Pt", "Pt", "Pt", "Pt", "Si", "Si", "Si", "Si", "Si", "Pt", "Pt", "Pt", "Pt", "Pt", "Pt", "Pt", "Pt", "Pt", "Pt", "Si", "Si", "Si", "Si", "Si", "Pt", "Pt", "Pt", "Pt", "Pt", "Pt", "Pt", "Pt", "Pt", "Pt"], "cartesian_positions_angstrom": [[3.202, 0.092, -16.339], [5.0, 5.468, -16.307], [6.841, 1.902, -16.272], [8.625, 7.309, -16.3], [1.386, 3.71, -16.296], [1.415, 8.223, -14.992], [0.562, 5.526, -14.987], [2.347, 1.924, -14.959], [6.802, 6.374, -14.959], [4.087, 7.288, -14.964], [8.598, 2.813, -14.903], [3.205, 4.632, -14.87], [7.683, 0.078, -14.815], [5.004, 0.963, -14.798], [5.913, 3.684, -14.79], [5.87, 8.034, -13.589], [4.013, 2.842, -13.584], [0.797, 0.915, -12.986], [7.842, 4.792, -12.956], [2.282, 6.51, -12.91], [6.769, 1.889, -12.626], [4.667, 6.963, -11.238], [0.045, 6.624, -11.049], [4.325, 2.426, -11.031], [8.846, 2.157, -10.704], [4.668, 4.753, -9.415], [4.355, 8.995, -9.354], [8.842, 8.794, -9.189], [0.163, 4.6, -9.143], [6.586, 8.993, -7.797], [6.818, 4.514, -7.822], [2.168, -0.013, -7.826], [2.439, 4.517, -7.808], [6.75, 6.751, -6.324], [6.75, 2.25, -6.324], [2.25, 6.751, -6.324], [2.25, 2.25, -6.324], [0.0, 6.751, -4.631], [0.0, 2.25, -4.631], [4.5, 6.751, -4.631], [4.5, 2.25, -4.631], [0.0, 0.0, -2.94], [0.0, 4.501, -2.94], [4.5, 0.0, -2.94], [4.5, 4.501, -2.94], [6.75, 9.002, -1.47], [6.75, 4.501, -1.47], [2.25, 0.0, -1.47], [2.25, 4.501, -1.47], [6.75, 6.751, 0.0], [6.75, 2.25, 0.0], [2.25, 6.751, 0.0], [2.25, 2.25, 0.0], [0.0, 6.751, 1.693], [0.0, 2.25, 1.693], [4.5, 6.751, 1.693], [4.5, 2.25, 1.693], [0.0, 0.0, 3.384], [0.0, 4.501, 3.384], [4.5, 0.0, 3.384], [4.5, 4.501, 3.384], [6.75, 9.002, 4.854], [6.75, 4.501, 4.854], [2.25, 0.0, 4.854], [2.25, 4.501, 4.854], [6.75, 6.751, 6.324], [6.75, 2.25, 6.324], [2.25, 6.751, 6.324], [2.25, 2.25, 6.324], [-0.003, 6.777, 8.123], [-0.008, 2.178, 7.958], [4.501, 6.717, 8.122], [4.507, 2.315, 7.957], [4.693, 0.121, 9.657], [8.596, 0.096, 9.799], [8.808, 4.371, 9.66], [4.897, 4.395, 9.802], [2.242, 6.755, 10.792], [2.249, 0.249, 10.967], [2.249, 4.26, 10.968], [6.587, 0.119, 11.433], [6.91, 4.358, 11.434], [6.757, 2.238, 13.228], [3.195, 0.53, 13.435], [1.324, 3.948, 13.437], [8.657, 7.604, 13.576], [4.859, 5.875, 13.577], [6.757, 6.739, 15.271], [7.684, 0.427, 15.3], [5.828, 4.049, 15.304], [5.003, 1.363, 15.341], [8.512, 3.111, 15.339], [4.055, 7.65, 15.362], [0.456, 5.828, 15.365], [3.146, 4.949, 15.374], [1.37, 8.53, 15.372], [2.255, 2.24, 15.396], [5.87, 8.574, 16.682], [7.645, 4.904, 16.682], [0.449, 1.356, 16.699], [4.065, 3.118, 16.7], [2.256, 6.74, 16.744], [6.754, 6.737, 18.156], [5.857, 4.025, 18.198], [7.657, 0.444, 18.201], [4.058, 7.65, 18.216], [0.451, 5.823, 18.215], [3.153, 4.924, 18.224], [1.358, 8.546, 18.225], [8.557, 3.132, 18.234], [4.954, 1.335, 18.236], [2.255, 2.233, 18.25], [4.958, 5.84, 19.611], [8.555, 7.638, 19.615], [6.759, 2.234, 19.632], [3.156, 0.439, 19.648], [1.355, 4.03, 19.643], [5.854, 4.035, 21.057], [0.455, 5.839, 21.064], [7.66, 0.432, 21.076], [4.054, 7.633, 21.084], [2.254, 2.232, 21.112], [3.156, 4.937, 21.078], [6.752, 6.739, 21.041], [4.957, 1.335, 21.09], [1.354, 8.536, 21.096], [8.556, 3.129, 21.094], [7.656, 4.935, 22.51], [2.261, 6.743, 22.54], [0.461, 1.333, 22.553], [5.853, 8.534, 22.524], [4.053, 3.136, 22.534], [8.549, 3.138, 23.963], [3.16, 4.933, 23.94], [1.369, 8.538, 24.001], [6.749, 6.728, 23.904], [4.956, 1.332, 23.947], [5.854, 4.034, 23.909], [0.453, 5.835, 23.914], [7.65, 0.438, 23.941], [4.058, 7.638, 23.986], [2.262, 2.231, 24.001]]}, "structure_relaxed_in_r2scan": {"lattice_angstrom": [[9.0, 0.0, 0.0], [0.0, 9.002, 0.0], [-3.646, -1.465, 41.767]], "species": ["Si", "Si", "Si", "Si", "Si", "Pt", "Pt", "Pt", "Pt", "Pt", "Pt", "Pt", "Pt", "Pt", "Pt", "Si", "Si", "Cd", "Cd", "Cd", "Cd", "Te", "Te", "Te", "Te", "Cd", "Cd", "Cd", "Cd", "Se", "Se", "Se", "Se", "Cd", "Cd", "Cd", "Cd", "Te", "Te", "Te", "Te", "Cd", "Cd", "Cd", "Cd", "Se", "Se", "Se", "Se", "Cd", "Cd", "Cd", "Cd", "Te", "Te", "Te", "Te", "Cd", "Cd", "Cd", "Cd", "Se", "Se", "Se", "Se", "Cd", "Cd", "Cd", "Cd", "Te", "Te", "Te", "Te", "Cd", "Cd", "Cd", "Cd", "Cd", "Se", "Se", "Se", "Se", "Cd", "Cd", "Cd", "Te", "Te", "Pt", "Pt", "Pt", "Pt", "Pt", "Pt", "Pt", "Pt", "Pt", "Pt", "Si", "Si", "Si", "Si", "Si", "Pt", "Pt", "Pt", "Pt", "Pt", "Pt", "Pt", "Pt", "Pt", "Pt", "Si", "Si", "Si", "Si", "Si", "Pt", "Pt", "Pt", "Pt", "Pt", "Pt", "Pt", "Pt", "Pt", "Pt", "Si", "Si", "Si", "Si", "Si", "Pt", "Pt", "Pt", "Pt", "Pt", "Pt", "Pt", "Pt", "Pt", "Pt"], "cartesian_positions_angstrom": [[3.183, 0.094, -16.331], [4.984, 5.469, -16.301], [6.844, 1.911, -16.256], [8.634, 7.303, -16.29], [1.368, 3.726, -16.282], [1.416, 8.214, -14.97], [0.55, 5.526, -14.959], [2.324, 1.929, -14.963], [6.801, 6.379, -14.986], [4.074, 7.294, -14.974], [8.598, 2.806, -14.879], [3.189, 4.642, -14.867], [7.688, 0.089, -14.816], [5.006, 0.977, -14.842], [5.908, 3.69, -14.811], [5.864, 8.034, -13.634], [4.004, 2.837, -13.616], [0.793, 0.914, -12.98], [7.821, 4.829, -12.96], [2.278, 6.514, -12.894], [6.827, 1.924, -12.658], [4.672, 6.952, -11.208], [0.042, 6.621, -10.996], [4.383, 2.419, -11.044], [8.903, 2.147, -10.663], [4.678, 4.738, -9.401], [4.338, 8.982, -9.349], [8.831, 8.788, -9.162], [0.181, 4.584, -9.126], [6.569, 8.996, -7.774], [6.824, 4.509, -7.797], [2.171, -0.011, -7.795], [2.458, 4.513, -7.786], [6.75, 6.751, -6.324], [6.75, 2.25, -6.324], [2.25, 6.751, -6.324], [2.25, 2.25, -6.324], [0.0, 6.751, -4.631], [0.0, 2.25, -4.631], [4.5, 6.751, -4.631], [4.5, 2.25, -4.631], [0.0, 0.0, -2.94], [0.0, 4.501, -2.94], [4.5, 0.0, -2.94], [4.5, 4.501, -2.94], [6.75, 9.002, -1.47], [6.75, 4.501, -1.47], [2.25, 0.0, -1.47], [2.25, 4.501, -1.47], [6.75, 6.751, 0.0], [6.75, 2.25, 0.0], [2.25, 6.751, 0.0], [2.25, 2.25, 0.0], [0.0, 6.751, 1.693], [0.0, 2.25, 1.693], [4.5, 6.751, 1.693], [4.5, 2.25, 1.693], [0.0, 0.0, 3.384], [0.0, 4.501, 3.384], [4.5, 0.0, 3.384], [4.5, 4.501, 3.384], [6.75, 9.002, 4.854], [6.75, 4.501, 4.854], [2.25, 0.0, 4.854], [2.25, 4.501, 4.854], [6.75, 6.751, 6.324], [6.75, 2.25, 6.324], [2.25, 6.751, 6.324], [2.25, 2.25, 6.324], [-0.007, 6.787, 8.096], [-0.006, 2.173, 7.945], [4.507, 6.708, 8.095], [4.506, 2.322, 7.944], [4.697, 0.109, 9.627], [8.606, 0.096, 9.805], [8.799, 4.385, 9.628], [4.89, 4.398, 9.807], [2.241, 6.749, 10.946], [2.266, 0.244, 10.948], [2.232, 4.252, 10.943], [6.58, 0.128, 11.397], [6.917, 4.354, 11.4], [6.754, 2.236, 13.227], [3.159, 0.519, 13.445], [1.352, 3.96, 13.443], [8.664, 7.591, 13.581], [4.846, 5.894, 13.585], [6.755, 6.739, 15.317], [7.691, 0.419, 15.306], [5.823, 4.055, 15.295], [4.995, 1.364, 15.313], [8.517, 3.11, 15.313], [4.058, 7.656, 15.377], [0.455, 5.823, 15.366], [3.146, 4.946, 15.382], [1.365, 8.532, 15.387], [2.255, 2.238, 15.386], [5.875, 8.587, 16.672], [7.641, 4.892, 16.666], [0.447, 1.368, 16.691], [4.065, 3.108, 16.686], [2.254, 6.737, 16.737], [6.755, 6.74, 18.17], [5.856, 4.024, 18.187], [7.66, 0.448, 18.201], [4.057, 7.651, 18.226], [0.453, 5.823, 18.213], [3.158, 4.927, 18.225], [1.355, 8.548, 18.233], [8.554, 3.135, 18.236], [4.956, 1.336, 18.232], [2.256, 2.235, 18.251], [4.961, 5.838, 19.607], [8.555, 7.635, 19.611], [6.756, 2.232, 19.634], [3.152, 0.441, 19.659], [1.358, 4.029, 19.65], [5.855, 4.037, 21.055], [0.457, 5.838, 21.068], [7.657, 0.432, 21.078], [4.058, 7.633, 21.103], [2.255, 2.236, 21.126], [3.161, 4.943, 21.088], [6.756, 6.736, 21.051], [4.953, 1.335, 21.097], [1.351, 8.532, 21.113], [8.557, 3.131, 21.103], [7.654, 4.93, 22.51], [2.262, 6.74, 22.547], [0.46, 1.338, 22.561], [5.851, 8.542, 22.532], [4.057, 3.133, 22.534], [8.546, 3.136, 23.98], [3.162, 4.929, 23.949], [1.361, 8.535, 24.012], [6.75, 6.736, 23.915], [4.961, 1.336, 23.966], [5.857, 4.041, 23.92], [0.451, 5.831, 23.925], [7.654, 0.436, 23.952], [4.06, 7.633, 24.014], [2.263, 2.227, 24.011]]}}, {"contact_face": "(001)", "contact_strains_percent": [2.1, 2.1], "area_angstrom2": 81.0, "formula": "Cd36Pt40Se16Si19Te16", "electron_barrier_eV": -0.01, "hole_barrier_eV": 1.11, "interface_energy_J_per_m2": 1.04, "rough_electron_barriers_at_the_semiconductors_upper_and_lower_faces_from_the_field_in_its_middle_eV": [0.07, -0.09], "k_mesh": [4, 4, 1], "largest_force_eV_per_angstrom": 0.042, "relaxation_settled": true, "thickest_mixed_layer_angstrom": 0.0, "contact_atoms": 59, "contact_atoms_over_3.6_angstrom_from_the_semiconductors": 35, "structure_from_the_learned_potential": {"lattice_angstrom": [[9.0, 0.0, 0.0], [0.0, 9.002, 0.0], [4.099, -2.751, 38.542]], "species": ["Si", "Si", "Si", "Si", "Si", "Pt", "Pt", "Pt", "Pt", "Pt", "Pt", "Pt", "Pt", "Pt", "Pt", "Si", "Si", "Cd", "Cd", "Cd", "Cd", "Te", "Te", "Te", "Te", "Cd", "Cd", "Cd", "Cd", "Se", "Se", "Se", "Se", "Cd", "Cd", "Cd", "Cd", "Te", "Te", "Te", "Te", "Cd", "Cd", "Cd", "Cd", "Se", "Se", "Se", "Se", "Cd", "Cd", "Cd", "Cd", "Te", "Te", "Te", "Te", "Cd", "Cd", "Cd", "Cd", "Se", "Se", "Se", "Se", "Cd", "Cd", "Cd", "Cd", "Te", "Te", "Te", "Te", "Cd", "Cd", "Cd", "Cd", "Se", "Se", "Se", "Se", "Cd", "Cd", "Cd", "Cd", "Si", "Si", "Pt", "Pt", "Pt", "Pt", "Pt", "Pt", "Pt", "Pt", "Pt", "Pt", "Si", "Si", "Si", "Si", "Si", "Pt", "Pt", "Pt", "Pt", "Pt", "Pt", "Pt", "Pt", "Pt", "Pt", "Si", "Si", "Si", "Si", "Si", "Pt", "Pt", "Pt", "Pt", "Pt", "Pt", "Pt", "Pt", "Pt", "Pt"], "cartesian_positions_angstrom": [[5.775, 4.404, -16.346], [3.979, 8.03, -16.314], [2.132, 2.59, -16.28], [0.346, 6.196, -16.303], [7.59, 0.783, -16.307], [7.556, 5.275, -14.995], [8.41, 7.974, -14.982], [2.173, 7.124, -14.957], [6.629, 2.567, -14.963], [4.892, 6.207, -14.962], [0.374, 1.684, -14.902], [5.771, 8.86, -14.869], [1.291, 4.416, -14.818], [3.969, 3.531, -14.802], [3.062, 0.809, -14.791], [3.105, 5.463, -13.595], [4.962, 1.655, -13.59], [8.183, 3.586, -12.992], [1.144, 8.701, -12.953], [6.694, 6.988, -12.905], [2.207, 2.609, -12.63], [4.306, 6.532, -11.233], [8.926, 6.873, -11.037], [4.646, 2.068, -11.03], [0.128, 2.34, -10.707], [4.332, 8.743, -9.409], [4.642, 4.499, -9.358], [0.152, 4.699, -9.184], [8.834, 8.899, -9.136], [6.552, 8.987, -7.808], [6.814, 4.512, -7.824], [2.187, -0.013, -7.821], [2.41, 4.508, -7.8], [6.75, 6.751, -6.324], [6.75, 2.25, -6.324], [2.25, 6.751, -6.324], [2.25, 2.25, -6.324], [0.0, 6.751, -4.631], [0.0, 2.25, -4.631], [4.5, 6.751, -4.631], [4.5, 2.25, -4.631], [0.0, 0.0, -2.94], [0.0, 4.501, -2.94], [4.5, 0.0, -2.94], [4.5, 4.501, -2.94], [6.75, 9.002, -1.47], [6.75, 4.501, -1.47], [2.25, 0.0, -1.47], [2.25, 4.501, -1.47], [6.75, 6.751, 0.0], [6.75, 2.25, 0.0], [2.25, 6.751, 0.0], [2.25, 2.25, 0.0], [0.0, 6.751, 1.693], [0.0, 2.25, 1.693], [4.5, 6.751, 1.693], [4.5, 2.25, 1.693], [0.0, 0.0, 3.384], [0.0, 4.501, 3.384], [4.5, 0.0, 3.384], [4.5, 4.501, 3.384], [6.75, 9.002, 4.854], [6.75, 4.501, 4.854], [2.25, 0.0, 4.854], [2.25, 4.501, 4.854], [6.75, 6.751, 6.324], [6.75, 2.25, 6.324], [2.25, 6.751, 6.324], [2.25, 2.25, 6.324], [-0.002, 6.844, 8.038], [-0.001, 2.322, 8.05], [4.505, 6.636, 8.016], [4.497, 2.183, 7.99], [4.887, -0.083, 9.613], [4.394, 4.368, 9.711], [8.792, 4.607, 9.705], [8.962, 0.091, 9.782], [2.503, 8.922, 10.884], [6.575, 4.46, 11.207], [2.05, 4.592, 11.267], [6.86, 9.003, 11.367], [2.653, 6.996, 12.669], [7.004, 2.399, 12.917], [5.7, 6.276, 12.961], [3.649, 0.958, 12.994], [1.773, 4.229, 13.584], [8.862, 8.028, 13.707], [3.572, 5.251, 14.829], [0.865, 6.128, 14.844], [8.953, 3.443, 14.873], [4.454, 7.91, 14.898], [1.739, 8.846, 14.964], [2.657, 2.553, 14.96], [8.039, 0.815, 14.989], [6.271, 4.341, 14.993], [5.332, 1.65, 15.016], [7.195, 7.076, 15.062], [4.476, 3.476, 16.326], [6.211, 8.874, 16.357], [8.05, 5.203, 16.348], [2.693, 7.048, 16.333], [0.855, 1.669, 16.361], [3.565, 5.255, 17.8], [8.948, 3.444, 17.83], [5.36, 1.656, 17.888], [1.756, 8.847, 17.852], [7.16, 7.05, 17.892], [0.857, 6.152, 17.8], [6.253, 4.35, 17.883], [2.666, 2.552, 17.833], [8.053, 0.749, 17.882], [4.458, 7.955, 17.837], [3.56, 0.751, 19.288], [8.958, 7.95, 19.299], [5.362, 6.157, 19.291], [1.758, 4.363, 19.255], [7.154, 2.546, 19.313], [4.457, 7.95, 20.72], [0.865, 6.147, 20.722], [6.251, 4.354, 20.736], [2.662, 2.559, 20.687], [8.05, 0.748, 20.784], [1.762, 8.844, 20.719], [7.154, 7.056, 20.779], [3.557, 5.254, 20.682], [8.961, 3.457, 20.696], [5.352, 1.647, 20.776]]}, "structure_relaxed_in_r2scan": {"lattice_angstrom": [[9.0, 0.0, 0.0], [0.0, 9.002, 0.0], [4.085, -2.747, 38.535]], "species": ["Si", "Si", "Si", "Si", "Si", "Pt", "Pt", "Pt", "Pt", "Pt", "Pt", "Pt", "Pt", "Pt", "Pt", "Si", "Si", "Cd", "Cd", "Cd", "Cd", "Te", "Te", "Te", "Te", "Cd", "Cd", "Cd", "Cd", "Se", "Se", "Se", "Se", "Cd", "Cd", "Cd", "Cd", "Te", "Te", "Te", "Te", "Cd", "Cd", "Cd", "Cd", "Se", "Se", "Se", "Se", "Cd", "Cd", "Cd", "Cd", "Te", "Te", "Te", "Te", "Cd", "Cd", "Cd", "Cd", "Se", "Se", "Se", "Se", "Cd", "Cd", "Cd", "Cd", "Te", "Te", "Te", "Te", "Cd", "Cd", "Cd", "Cd", "Se", "Se", "Se", "Se", "Cd", "Cd", "Cd", "Cd", "Si", "Si", "Pt", "Pt", "Pt", "Pt", "Pt", "Pt", "Pt", "Pt", "Pt", "Pt", "Si", "Si", "Si", "Si", "Si", "Pt", "Pt", "Pt", "Pt", "Pt", "Pt", "Pt", "Pt", "Pt", "Pt", "Si", "Si", "Si", "Si", "Si", "Pt", "Pt", "Pt", "Pt", "Pt", "Pt", "Pt", "Pt", "Pt", "Pt"], "cartesian_positions_angstrom": [[5.791, 4.394, -16.346], [3.997, 8.028, -16.316], [2.136, 2.575, -16.267], [0.341, 6.206, -16.298], [7.602, 0.775, -16.306], [7.565, 5.28, -14.984], [8.426, 7.983, -14.967], [2.178, 7.123, -14.981], [6.651, 2.563, -14.966], [4.905, 6.197, -14.984], [0.38, 1.683, -14.886], [5.789, 8.854, -14.874], [1.297, 4.406, -14.828], [3.976, 3.51, -14.838], [3.077, 0.802, -14.811], [3.116, 5.46, -13.646], [4.979, 1.65, -13.608], [8.184, 3.586, -12.989], [1.154, 8.676, -12.962], [6.702, 6.976, -12.904], [2.171, 2.571, -12.663], [4.315, 6.541, -11.215], [8.933, 6.885, -11.002], [4.618, 2.075, -11.038], [0.089, 2.349, -10.68], [4.318, 8.756, -9.402], [4.66, 4.518, -9.348], [0.166, 4.709, -9.168], [8.814, 8.917, -9.123], [6.537, 8.988, -7.787], [6.828, 4.512, -7.798], [2.172, -0.01, -7.801], [2.426, 4.507, -7.78], [6.75, 6.751, -6.324], [6.75, 2.25, -6.324], [2.25, 6.751, -6.324], [2.25, 2.25, -6.324], [0.0, 6.751, -4.631], [0.0, 2.25, -4.631], [4.5, 6.751, -4.631], [4.5, 2.25, -4.631], [0.0, 0.0, -2.94], [0.0, 4.501, -2.94], [4.5, 0.0, -2.94], [4.5, 4.501, -2.94], [6.75, 9.002, -1.47], [6.75, 4.501, -1.47], [2.25, 0.0, -1.47], [2.25, 4.501, -1.47], [6.75, 6.751, 0.0], [6.75, 2.25, 0.0], [2.25, 6.751, 0.0], [2.25, 2.25, 0.0], [0.0, 6.751, 1.693], [0.0, 2.25, 1.693], [4.5, 6.751, 1.693], [4.5, 2.25, 1.693], [0.0, 0.0, 3.384], [0.0, 4.501, 3.384], [4.5, 0.0, 3.384], [4.5, 4.501, 3.384], [6.75, 9.002, 4.854], [6.75, 4.501, 4.854], [2.25, 0.0, 4.854], [2.25, 4.501, 4.854], [6.75, 6.751, 6.324], [6.75, 2.25, 6.324], [2.25, 6.751, 6.324], [2.25, 2.25, 6.324], [0.002, 6.849, 8.027], [0.003, 2.329, 8.037], [4.504, 6.623, 8.007], [4.494, 2.177, 7.982], [4.878, -0.097, 9.607], [4.392, 4.359, 9.722], [8.794, 4.613, 9.705], [8.965, 0.099, 9.779], [2.496, 8.925, 10.888], [6.584, 4.465, 11.172], [2.045, 4.59, 11.283], [6.855, 9.044, 11.332], [2.661, 7.004, 12.71], [6.992, 2.411, 12.909], [5.706, 6.252, 12.959], [3.634, 0.97, 13.011], [1.779, 4.23, 13.617], [8.859, 8.026, 13.759], [3.582, 5.25, 14.84], [0.872, 6.129, 14.889], [8.937, 3.445, 14.865], [4.457, 7.916, 14.899], [1.748, 8.848, 14.98], [2.651, 2.546, 14.979], [8.035, 0.819, 15.009], [6.266, 4.337, 14.98], [5.345, 1.658, 15.009], [7.18, 7.063, 15.077], [4.484, 3.469, 16.331], [6.203, 8.878, 16.358], [8.038, 5.194, 16.348], [2.696, 7.042, 16.324], [0.846, 1.68, 16.36], [3.566, 5.253, 17.786], [8.947, 3.444, 17.825], [5.348, 1.656, 17.899], [1.752, 8.852, 17.842], [7.154, 7.049, 17.89], [0.859, 6.151, 17.79], [6.254, 4.343, 17.889], [2.662, 2.548, 17.833], [8.042, 0.75, 17.875], [4.456, 7.951, 17.827], [3.557, 0.744, 19.288], [8.95, 7.943, 19.3], [5.356, 6.151, 19.287], [1.759, 4.36, 19.24], [7.151, 2.54, 19.316], [4.453, 7.948, 20.72], [0.868, 6.148, 20.718], [6.254, 4.356, 20.74], [2.66, 2.551, 20.687], [8.049, 0.744, 20.784], [1.758, 8.841, 20.717], [7.153, 7.056, 20.778], [3.554, 5.248, 20.677], [8.965, 3.457, 20.689], [5.351, 1.649, 20.799]]}}], "notes_on_the_results": {"notes": ["at electron barriers under 0.14 eV the Fermi level is inside r²SCAN's own conduction band, whose electrons may hold the barrier up", "the search could add or remove atoms at the chemical potentials given, as if from a reservoir, and the interface energy includes what that gained; had the two crystals been their only source, with pure elements left over or the alloy's proportions shifted, the same cells would give 1.42 J/m², or less if those elements reacted in turn", "the learned potential has this contact's own cell up to 4% from r²SCAN's, so its choice of cells, and the strain energy that the interface energy rests on, are less sure", "along (001) this ordered alloy is a stack of pure planes, and the search tried only three of each face's four endings, so which parent compound's layer meets the contact, and a surplus of up to a plane, may come from that limit or from only a slight preference"]}, "run_times": ["structure search with the learned potential PET-MAD, 2 runs (127 to 142 atoms): 1,016 to 1,206 s each on 16 vCPUs (AMD EPYC).", "r²SCAN relaxation in our DFT code, 2 runs (127 to 142 atoms): 171 to 236 s each on 16 vCPUs (AMD EPYC).", "r²SCAN single point in our DFT code (142 atoms): 734 s on 60 vCPUs (AMD EPYC).", "r²SCAN single point in our DFT code (127 atoms): 352 s on 16 vCPUs (AMD EPYC)."]}